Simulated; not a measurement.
{"formula": "C10H10AgClN4O4S", "space_group": "P2_12_12", "property": "relaxed structure and formation energy", "method": {"name": "r²SCAN+rVV10", "program": "dft", "known_error": "On molecular and organic crystals with hydrogen in our tests, none with a Hubbard U, it put 14 formation energies 0.1 eV per atom below their measured enthalpies, and made volumes 5% too small, on average. Its competing phases and elements may have used any of our builds. Put on one zero, their energies agreed within 0.13 meV per atom in nine of ten, but about one magnetic run in fifty ended in another state."}, "notes": ["The hull is built from a list of measured and predicted phases of these elements, in the same method. Most of those were relaxed by a learned potential and then loosely by DFT, which in a few left the potential's cell as it was.", "In our tests the cohesive energies of 22 transition metals missed by 0.4 eV per atom on average, and a compound carries its elements' errors in proportion.", "The formation energy leaves out zero-point energy, which matters with so much hydrogen.", "An organic compound can lie far above the hull and still keep, since its bonds change only over high barriers.", "The groups are judged by their atoms' distances, and leave out bonds to metals.", "A label such as C1 counts that element's sites, in the structure's order.", "The formation energy is relative to fcc Ag, graphite, O₂ molecules, N₂ molecules, H₂ molecules, orthorhombic S₈ and Cl₂ molecules.", "Our list of phases has no other structure of this formula, so none was compared.", "r²SCAN+rVV10 puts Cu's and Ag's filled d levels too high, so such a compound's gap is typically 0.6 to 1.1 eV too narrow, and can close."], "caution": "Some of these results are doubtful; see the notes after them.", "values": {"formation_energy_eV_per_atom": -0.031, "energy_above_hull_meV_per_atom": 517, "cohesive_energy_eV_per_atom": 4.5, "band_gap_eV": 2.93, "gap_is_direct": false, "least_direct_gap_eV": 2.95, "density_g_per_cm3": 2.16, "volume_Å3_per_atom": 10.54, "magnetic_order": "none", "covalent_groups_of_non_metals_per_formula_unit": {"C10H10N4S": 1, "ClO4": 1}, "dimensions_of_bonding": 2, "is_polar": false, "nearest_neighbours_Å": {"C–H": 1.08, "C–N": 1.33, "O–Cl": 1.45, "C–S": 1.81, "Ag–N": 2.29}, "neighbours": {"Ag": "4 N (2 at 2.29 and 2 at 2.31 Å) [AgN₄ tetrahedron, angles 104 to 116°]", "C1": "1 H at 1.08 Å, 1 N at 1.34 Å and 1 C at 1.38 Å (N–C–C 122°)", "C2": "1 H at 1.08 Å and 2 C at 1.38 and 1.39 Å (C–C–C 118°)", "C3": "2 H at 1.09 Å (109° apart), 1 C at 1.49 Å and 1 S at 1.81 Å (C–C–S 114°)", "C4": "1 H at 1.08 Å and 2 N at 1.33 Å (N–C–N 126°)", "C5": "1 N at 1.34 Å and 2 C at 1.39 and 1.49 Å", "O1 and O2": "1 Cl at 1.45 Å", "N1 and N2": "2 C at 1.33 to 1.34 Å (117 to 118° apart) and 1 Ag at 2.29 to 2.31 Å", "H1, H2, H3, H4 and H5": "1 C at 1.08 to 1.09 Å", "S": "2 C at 1.81 Å (103° apart)", "Cl": "4 O at 1.45 Å"}, "lowest_mixture_of_other_formulas": [{"formula": "C3H3O3N3", "space_group": "C2/c", "share_of_atoms": 0.258, "formation_energy_eV_per_atom": -0.711, "structure_is_from": "the Materials Project"}, {"formula": "C", "share_of_atoms": 0.258}, {"formula": "(NH4)2SO4", "space_group": "Pna2_1", "share_of_atoms": 0.242, "formation_energy_eV_per_atom": -0.92, "structure_is_from": "the Materials Project"}, {"formula": "NH4Cl", "space_group": "P-43m", "share_of_atoms": 0.194, "formation_energy_eV_per_atom": -0.706, "structure_is_from": "the Materials Project"}, {"formula": "Ag2S", "space_group": "P2_1/c", "share_of_atoms": 0.048, "formation_energy_eV_per_atom": -0.107, "structure_is_from": "the Materials Project"}], "energy_above_that_mixture_meV_per_atom": 517}, "structure": {"cell": {"a": 7.539, "b": 8.615, "c": 10.06}, "sites": [["Ag", "2a", 0, 0, -0.0116], ["C", "4c", 0.0379, 0.22, 0.2552], ["C", "4c", 0.1236, 0.3311, 0.3304], ["C", "4c", 0.1738, 0.0646, 0.6648], ["C", "4c", 0.1701, 0.3127, 0.0684], ["C", "4c", 0.2335, 0.4357, 0.2645], ["O", "4c", -0.0372, 0.3665, 0.8038], ["O", "4c", 0.153, 0.4675, 0.6372], ["N", "4c", 0.0603, 0.2107, 0.1231], ["N", "4c", 0.2431, 0.9248, 0.8675], ["H", "4c", 0.0533, 0.8624, 0.2999], ["H", "4c", 0.105, 0.3388, 0.4371], ["H", "4c", 0.1213, 0.1499, 0.7348], ["H", "4c", 0.19, 0.3054, 0.962], ["H", "4c", 0.2345, 0.6231, 0.4028], ["S", "2a", 0, 0, 0.553], ["Cl", "2b", 0, 0.5, 0.7206]], "relaxed_in": "r²SCAN+rVV10", "before_relaxation": {"source": "a measured one from the Crystallography Open Database", "space_group": "P2_12_12", "cell": {"a": 7.72, "b": 9.128, "c": 9.787}, "sites": [["Ag", "2a", 0, 0, 0.0043], ["C", "4c", 0.0472, 0.2279, 0.2604], ["C", "4c", 0.1248, 0.3403, 0.3311], ["C", "4c", 0.1703, 0.057, 0.6696], ["C", "4c", 0.1999, 0.2915, 0.0722], ["C", "4c", 0.2414, 0.4301, 0.2629], ["O", "4c", 0.0037, 0.3841, 0.811], ["O", "4c", 0.138, 0.5263, 0.6438], ["N", "4c", 0.0837, 0.2026, 0.127], ["N", "4c", 0.2213, 0.9034, 0.8693], ["H", "4c", 0.0338, 0.8333, 0.306], ["H", "4c", 0.0992, 0.3562, 0.4249], ["H", "4c", 0.12, 0.1213, 0.7408], ["H", "4c", 0.2301, 0.2725, 0.9797], ["H", "4c", 0.2428, 0.6148, 0.3816], ["S", "2a", 0, 0, 0.5534], ["Cl", "2b", 0, 0.5, 0.7229]]}}, "measured": ["Measured at 123 K: a = 7.720 Å, b = 9.128 Å and c = 9.787 Å (Black et al., Chemical communications (Cambridge, England), 2007; COD 7102053). The relaxed volume is 5.3% smaller. In the measured cell, the relaxed fractional coordinates put the farthest atom 0.55 Å from its measured place. One Cl atom's 4 nearest O in the measured crystal lie at a mean of 1.35 Å, and in the relaxed one the same atoms lie at a mean of 1.45 Å. Either the calculation or the measurement may be at fault, since published coordinates are often much less sure than the cell."], "notes_on_the_results": {"notes": ["DFT reaches this structure both by itself and after a learned potential has taken the relaxation's first steps. No distortion of lower symmetry was looked for, except any that an order of spins or orbitals brings, so the crystal may be unstable against one.", "The crystal's relaxation moved far from the starting structure.", "Its volume ends 5% smaller than in the measured structure from which it began. The calculation leaves out thermal and zero-point expansion.", "The strongest bonds, judged by their lengths, form layers and separate ClO₄ groups, and the shortest contact between those is O–H at 2.32 Å. Between atoms other than H it is C–O at 2.98 Å.", "No moments survive from a start with parallel spins.", "The band gap is indirect, from the zone-boundary point k = (0.5, 0.5, 0) to the zone-boundary point k = (0.5, 0.5, 0.5). The least direct gap lies at the zone-boundary point k = (0.5, 0.5, 0). Here k is in the reciprocal axes of the conventional cell."]}, "run_times": {"relaxation_and_ground_state": ["The learned potential PET-MAD, first guess at the structure, which DFT may not use (62 atoms): 43 s on 4 vCPUs (AMD EPYC).", "r²SCAN+rVV10 single point, 2 runs (62 atoms, 3×3×3 k-mesh, spin-polarised): 23 to 28 s each on 16 vCPUs (AMD EPYC).", "r²SCAN+rVV10 relaxation, 5 runs (62 atoms): from 9 s (3×3×3 k-mesh, 2 steps) to 82 s (3×3×3 k-mesh, 17 steps) on 16 vCPUs (AMD EPYC), summing to 3.0 min.", "r²SCAN+rVV10 single point with band energies, 2 runs (62 atoms, 3×3×3 k-mesh): 33 s (bands at 29 k-points) and 42 s (bands at 44 k-points) on 16 vCPUs (AMD EPYC).", "Together these used 85 vCPU-minutes."]}}